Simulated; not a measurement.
{"formula": "BeH2", "space_group": "Ibam", "property": "the elastic constants, and the bulk, shear and Young's moduli, in HSE06+D3", "method": {"name": "small strains in HSE06, starting from the crystal as relaxed in HSE06+D3", "program": "dft", "run_in": "HSE06+D3", "as_run": ["The DFT code strained the relaxed crystal in HSE06+D3. Its stresses are corrected for a coarse k-mesh by runs of r²SCAN+rVV10."], "by_quantity": ["bulk modulus: HSE06+D3, Hill's mean"], "in_general": "The crystal is relaxed in HSE06, with D3 dispersion if its ground state is in HSE06+D3 or has layers, chains or molecules, and strained slightly along each independent direction, in its magnetic order. Each cell's atoms are relaxed on a coarse k-mesh, and r²SCAN's change of stress on a fine one corrects for that, except in magnetic, correlated or nearly gapless insulators. The moduli are Hill's means at 0 K. The DFT code relaxes the crystal and each strained cell's atoms, and gives the stresses. Our own scripts combine them and fit the constants."}, "notes": ["The DFT code strained the relaxed crystal in HSE06+D3. Its stresses are corrected for a coarse k-mesh by runs of r²SCAN+rVV10."], "values": {"bulk_modulus_in_HSE06+D3_in_GPa": 31, "shear_modulus_in_HSE06+D3_in_GPa": 30, "Young's_modulus_in_HSE06+D3_in_GPa": 68}, "structure": {"cell": {"a": 3.96, "b": 8.718, "c": 7.486}, "sites": [["Be", "4a", 0, 0, 0.25], ["Be", "8j", 0.1209, 0.1682, 0], ["H", "8j", 0.2369, 0.8178, 0], ["H", "16k", 0.2374, 0.0895, 0.1535]], "relaxed_in": "HSE06+D3", "starting_structure": "a measured one from the Crystallography Open Database"}, "notes_on_the_results": {"notes": ["Elastic constants in GPa (atoms relaxed under strains of about 1%, x along a and y in the plane of a and b): C₁₁ = 62.2, C₁₂ = 2.8, C₁₃ = 2.8, C₂₂ = 80.9, C₂₃ = 13.3, C₃₃ = 102, C₄₄ = 35.2, C₅₅ = 18.1, C₆₆ = 29.0.", "A polycrystal, by Hill's mean: bulk modulus 30.5 GPa, shear modulus 30.2 GPa, Young's modulus 68.1 GPa, Poisson's ratio 0.13.", "Held at the hybrid's lattice and not its own, and with its atoms relaxed, r²SCAN+rVV10 gives a bulk modulus of 37.3 GPa and a shear modulus of 30.2 GPa."]}, "run_times": {"this_calculation": ["r²SCAN+rVV10 relaxation in a fixed cell for the elastic constants, 7 runs (18 atoms, 144 k-points): from 4 s (4 steps) to 12 s (5 steps) on 16 vCPUs, summing to 41 s.", "HSE06+D3 relaxation in a fixed cell for the elastic constants, 6 runs (18 atoms, 32 k-points, 3 steps): 5 to 10 s each on 16 vCPUs, summing to 40 s.", "r²SCAN+rVV10 single point for the elastic constants, 12 runs (18 atoms): from 7 s (32 k-points) to 11 s (144 k-points) on 4 vCPUs (Intel Xeon), summing to 1.8 min.", "Together these used 29 vCPU-minutes."]}}